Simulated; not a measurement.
{"film": "amorphous InGaZnO₄ of low density (4.75 g/cm³)", "defect": "one added H", "method": "Plane-wave PAW DFT in VASP 6.6.1, with the potentials In_d, Ga_d_GW, Zn, O and H, at 450 eV, in a periodic amorphous cell of about 72 metal atoms, made self-consistent at the one k-point (¼, ¼, ¼). Each run begins with a rough one in PBEsol, which in a charged cell gives a BRMIX warning, as it starts from neutral atoms. Every run is a single point at a structure that r²SCAN relaxed in our DFT code, in a cell that a learned potential had quenched. A defect's structure is a minimum from a search about one site. It needn't be the lowest there, nor its charge the stable one. The cell has one defect for about 100 O, and a uniform background cancels any charge. Its O are matched to the perfect film's by the least movement, which also names any vacant site, and a distance from the defect is from the nearest of that site and its H. r²SCAN and LAK are meta-GGAs, and HSE06 is a screened hybrid. A hyperfine coupling, as ESR or ENDOR sees it, is between the cell's one unpaired electron and a nucleus, with the atoms at rest, scalar relativity and no spin–orbit coupling. It has an isotropic (Fermi contact) part and a dipolar one, and its principal values include both. The core's polarisation is included for O, and left out for the metals. The nuclear g-factors are 5.586 for ¹H, −0.758 for ¹⁷O, 1.231 for ¹¹⁵In, 1.344 for ⁶⁹Ga and 0.350 for ⁶⁷Zn, from PySCF's table. An atom's spin is that within its own sphere, so the atoms' spins add up to less than one, and H's small sphere holds only about 37% of a neutral H atom's. The spread is the share of the atoms over which the spin lies, by the participation ratio of their spins' sizes. The pattern's standard deviation is that in field of all the ESR lines together, resolved splittings included, from the couplings of all the cell's In, Ga and H, taken as those isotopes, over all directions, at a g of 2 and in a much greater field. It isn't one line's width, and where one nucleus gives most of it, ESR may see separate lines. In, Ga and Zn count as bonded to O within 2.65, 2.35 and 2.5 Å, and to H within 2.45, 2.2 and 2.25, and H to O within 1.3.", "film's_making": "The film is modelled by 8 cubic, periodic and stoichiometric cells of 168 atoms, with no surface and no hydrogen of their own. A learned potential cooled each from a melt, at 10 K/ps from 1,900 to 700 K, in a swollen box that it then released, which left it less dense, with wider voids. r²SCAN relaxed the cells to zero pressure, though a cube keeps a shear stress of about 1 GPa, and aged them: it put a vacancy (neutral, and +2) or a proton at each O, or a hydride beside each metal atom, relaxed, undid that and relaxed again, and kept any form that was over 0.04 eV lower with no O–O or metal–metal bond. A wider search can still find lower ones. A sputtered or ALD film isn't made so, and its structure may differ.", "known_errors": "Such a form is almost never the stable one, and many sites have none. Of about 2,100, 99% lay over the mean of the two neighbouring charges in HSE06, and a neutral H atom by 1.7 to 3.2 eV. In eight small radicals in r²SCAN, each element's largest principal values were on average within 3% of those of PySCF with all electrons. In another, whose spin lies in a p orbital of O, r²SCAN's isotropic part there was 50% too large, and HSE06's 4%. At a Zn with spin in its d shell, the core's term that is left out can exceed the isotropic coupling. In six defects' cells in r²SCAN, four k-points moved the largest isotropic coupling by at most 3%, though in three the gap closed, so a larger cell, which wasn't tried, might not hold the electron so. LAK's and HSE06's values are at r²SCAN's structure, and would differ at their own. No second code has repeated a film.", "lab_check": "Against the largest principal values at ten nuclei, of interstitial Zn in ZnSe, H in CaF₂, muonium in MgO and the radicals ZnH, GaO and InO, HSE06's median miss was 5%, with eight within 30%, which passes our bars of 15% and three quarters. r²SCAN's was 5%, and LAK's 6%. But the only Ga and In among them, in GaO and InO, were 46 and 68% too small in HSE06, 30 and 44% in r²SCAN, and 10 and 12% in LAK. We found no measured coupling of a vacancy, or in a film.", "series": "Hyperfine couplings: added H atoms in amorphous InGaZnO₄ of low density (4.75 g/cm³)", "cell": {"name": "cell 3, site 133", "atoms_with_no_defect": "In24 Ga24 Zn24 O96", "side_Å": 13.65, "film's_density_g/cm³": 4.75}, "charge": "0", "hydrogen_is": "H on metal", "about_this_form": ["This form is a minimum in r²SCAN, but not in HSE06. Relaxing it in HSE06 in our DFT code led to another structure, with a move of 0.8 Å and a formation energy about 1.7 eV lower, whose highest electron lies in the conduction band. All values here, HSE06's included, are at r²SCAN's structure."], "electrons": "one fewer than O²⁻, OH⁻, H⁻ and H₂ need, as with a neutral H atom or a hole on O", "spin's_spread": {"r²SCAN": 0.033, "LAK": 0.034, "HSE06": 0.028}, "atom_with_the_most_spin_in_its_sphere": {"r²SCAN": "H 168", "LAK": "H 168", "HSE06": "H 168"}, "nuclei,_which_are_any_H_and_the_atoms_with_the_most_spin_or_contact_density": [{"nucleus": "¹H of atom 168", "neighbours_(and_how_many_O_each_metal_has)": "Zn at 1.74 Å (3 O); nearest O at 2.33 and 2.54 Å", "spin_in_s,_p_and_d": {"r²SCAN": "0.262 0.001 0.000", "LAK": "0.261 0.001 0.000", "HSE06": "0.287 0.000 0.000"}, "isotropic_coupling_MHz": {"r²SCAN": 1008, "LAK": 996, "HSE06": 1085}, "principal_values_MHz": {"r²SCAN": [1005, 1009, 1011], "LAK": [993, 997, 998], "HSE06": [1082, 1086, 1088]}}, {"nucleus": "¹⁷O of atom 133", "neighbours_(and_how_many_O_each_metal_has)": "Ga at 1.85 Å (4 O), Ga at 1.86 Å (4 O), Zn at 1.90 Å (3 O)", "from_the_defect_Å": 2.54, "in_the_perfect_film": "Ga at 1.83 Å (4 O), Ga at 1.85 Å (4 O), Zn at 1.90 Å (3 O)", "moved_from_there_Å": 0.39, "spin_in_s,_p_and_d": {"r²SCAN": "0.003 0.087 0.000", "LAK": "0.003 0.091 0.000", "HSE06": "0.003 0.082 0.000"}, "isotropic_coupling_MHz": {"r²SCAN": -18.9, "HSE06": -17.4}, "principal_values_MHz": {"r²SCAN": [-1.6, -1.9, -53.3], "LAK": [-6.2, -6.4, -57.0], "HSE06": [-1.0, -1.4, -49.8]}}, {"nucleus": "⁶⁷Zn of atom 62", "neighbours": "O at 1.84, 1.90 and 1.93 Å; H at 1.74 Å; nearest metal Ga at 2.91 Å", "from_the_defect_Å": 1.74, "in_the_perfect_film": "O at 1.84, 1.90 and 1.91 Å; nearest metal Ga at 2.98 Å", "moved_from_there_Å": 0.29, "spin_in_s,_p_and_d": {"r²SCAN": "-0.012 0.022 0.076", "LAK": "-0.014 0.019 0.082", "HSE06": "-0.010 0.027 0.065"}, "isotropic_coupling_MHz": {"r²SCAN": -60.2, "LAK": -65.0, "HSE06": -51.7}, "principal_values_MHz": {"r²SCAN": [-34.4, -68.9, -77.2], "LAK": [-38.2, -73.8, -83.0], "HSE06": [-26.1, -61.0, -67.9]}}, {"nucleus": "¹⁷O of atom 131", "neighbours_(and_how_many_O_each_metal_has)": "In at 2.14 Å (5 O), Zn at 2.16 Å (4 O), In at 2.23 Å (5 O), In at 2.28 Å (5 O)", "from_the_defect_Å": 2.33, "in_the_perfect_film": "Zn at 2.08 Å (4 O), In at 2.18 Å (6 O), In at 2.19 Å (5 O), In at 2.27 Å (5 O)", "moved_from_there_Å": 0.08, "spin_in_s,_p_and_d": {"r²SCAN": "0.004 0.076 0.000", "LAK": "0.004 0.081 0.000", "HSE06": "0.004 0.074 0.000"}, "isotropic_coupling_MHz": {"r²SCAN": -28.4, "HSE06": -26.1}, "principal_values_MHz": {"r²SCAN": [-13.7, -14.0, -57.5], "LAK": [-18.6, -18.9, -61.9], "HSE06": [-11.6, -11.9, -54.8]}}, {"nucleus": "⁶⁷Zn of atom 53", "neighbours": "O at 1.89, 1.91, 1.96 and 2.16 Å; nearest metal In at 3.10 Å", "from_the_defect_Å": 4.48, "in_the_perfect_film": "O at 1.89, 1.92, 1.95 and 2.08 Å; nearest metal In at 3.05 Å", "moved_from_there_Å": 0.05, "spin_in_s,_p_and_d": {"r²SCAN": "0.000 0.003 0.005", "LAK": "0.000 0.003 0.005", "HSE06": "0.000 0.003 0.003"}, "isotropic_coupling_MHz": {"r²SCAN": 0.0, "LAK": 0.0, "HSE06": -0.5}, "principal_values_MHz": {"r²SCAN": [-0.7, -1.6], "LAK": [-0.8, -1.7, 2.4], "HSE06": [-1.1, 1.2, -1.6]}}, {"nucleus": "¹¹⁵In of atom 7", "neighbours": "O at 1.99, 2.06, 2.14, 2.14 and 2.51 Å; nearest metal In at 3.13 Å", "from_the_defect_Å": 2.62, "in_the_perfect_film": "O at 2.02, 2.14, 2.16, 2.18, 2.30 and 2.57 Å; nearest metal In at 3.00 Å", "moved_from_there_Å": 0.28, "spin_in_s,_p_and_d": {"r²SCAN": "-0.004 -0.003 0.002", "LAK": "-0.004 -0.004 0.002", "HSE06": "-0.004 -0.004 0.002"}, "isotropic_coupling_MHz": {"r²SCAN": -99, "LAK": -101, "HSE06": -101}, "principal_values_MHz": {"r²SCAN": [-97, -99, -102], "LAK": [-98, -100, -104], "HSE06": [-98, -100, -105]}}, {"nucleus": "¹¹⁵In of atom 18", "neighbours": "O at 2.09, 2.09, 2.12, 2.13 and 2.23 Å; nearest metal Ga at 2.98 Å", "from_the_defect_Å": 2.83, "in_the_perfect_film": "O at 2.07, 2.09, 2.11, 2.15 and 2.19 Å; nearest metal Ga at 2.99 Å", "moved_from_there_Å": 0.12, "spin_in_s,_p_and_d": {"r²SCAN": "-0.002 -0.002 0.000", "LAK": "-0.002 -0.002 0.000", "HSE06": "-0.002 -0.002 0.000"}, "isotropic_coupling_MHz": {"r²SCAN": -38.9, "LAK": -38.9, "HSE06": -42.5}, "principal_values_MHz": {"r²SCAN": [-37.2, -38.7, -40.8], "LAK": [-36.9, -38.7, -41.1], "HSE06": [-40.7, -42.4, -44.4]}}, {"nucleus": "¹¹⁵In of atom 19", "neighbours": "O at 2.05, 2.07, 2.10, 2.18 and 2.28 Å; nearest metal Zn at 3.00 Å", "from_the_defect_Å": 3.04, "in_the_perfect_film": "O at 2.05, 2.07, 2.10, 2.18 and 2.27 Å; nearest metal Zn at 3.00 Å", "moved_from_there_Å": 0.04, "spin_in_s,_p_and_d": {"r²SCAN": "-0.001 -0.001 0.000", "LAK": "-0.001 -0.002 0.000", "HSE06": "-0.001 -0.001 0.000"}, "isotropic_coupling_MHz": {"r²SCAN": -24.0, "LAK": -24.4, "HSE06": -25.3}, "principal_values_MHz": {"r²SCAN": [-23.1, -23.6, -25.3], "LAK": [-23.9, -26.0], "HSE06": [-24.4, -24.9, -26.5]}}], "ESR_pattern's_standard_deviation_mT": {"whole": {"r²SCAN": 21.3, "LAK": 21.3, "HSE06": 22.7}, "without_the_nucleus_that_adds_most": {"r²SCAN": 11.4, "LAK": 11.7, "HSE06": 11.7}}, "run_times": ["r²SCAN single point with spin, and hyperfine couplings, in VASP (169 atoms): 2,747 s on 16 vCPUs (Intel Xeon).", "LAK single point with spin, and hyperfine couplings, in VASP (169 atoms): 1,834 s on 16 vCPUs (Intel Xeon).", "HSE06 single point with spin, and hyperfine couplings, in VASP (169 atoms): 3,799 s on 32 vCPUs (Intel Xeon)."]}